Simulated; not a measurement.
{"formula": "Sc2RuSi2", "space_group": "C2/m", "property": "surface energy and work function", "of": {"face": "(0 0 1)", "termination": "Sc, with Si at 0.12 Å beneath it as cut"}, "method": {"name": "r²SCAN on a slab", "program": "dft", "known_error": "In our r²SCAN tests, work functions were 0.2 eV too low on average and up to 0.7 (37 faces of 16 crystals), and five elements' mean surface energies within 21% of measurement; compounds' are untested."}, "notes": ["The surface stress is rough: in our test on one face of a metal, it went from 0.8 to 1.9 N/m with the mesh and the thickness.", "The cut breaks 24.4 Sc–Sc (3.25 to 3.62 Å), 19.5 Sc–Si (2.89 Å) and 4.9 Si–Si (2.43 Å) bonds per nm², for the two new faces together.", "The slab is bare and stoichiometric. A learned potential (PET-OMat) chose its cut and starting positions, from which r²SCAN relaxed it. A reconstruction may have been missed, and no other thickness was tried."], "values": {"surface_energy_J_per_m2": 1.55, "work_function_eV": 3.74, "tensile_surface_stress_averaged_over_directions_N_per_m": 1.4, "outer_atoms_move_out_from_slab_middle_A": {"Sc": -0.03}}, "structure": {"cell": {"a": 10.064, "b": 4.072, "c": 9.494, "beta": 118.15}, "sites": [["Sc", "4i", 0.0038, 0, 0.1759], ["Sc", "4i", 0.1824, 0, 0.6081], ["Ru", "4i", 0.27, 0, 0.129], ["Si", "4i", 0.36, 0, 0.9358], ["Si", "4i", 0.4889, 0, 0.622]], "relaxed_in": "r²SCAN", "starting_structure": "a calculated one from the Materials Project", "slab": {"atoms": 20, "thickness_A": 16.7, "surface_cell": {"a": 4.07, "b": 5.43, "gamma": 68.0}}}, "ground_state": {"method": "r²SCAN", "program": "dft", "energy_above_hull_meV_per_atom": 2, "magnetic_order": "none"}, "run_times": {"this_property": ["The learned potential PET-OMat, first guess at the structure, which DFT may not use (10 atoms): 10 s on 4 vCPUs (Intel Xeon).", "The learned potential PET-OMat, screening and relaxations of candidate slabs, 3 runs (at most 112 atoms): from 25 s (1 face) to 3.1 min (15 faces) on 16 vCPUs (Intel Xeon), summing to 4.0 min.", "r²SCAN relaxation in a fixed cell, 3 runs (cell with vacuum): from 19 s (20 atoms, 81 k-points, 6 steps) to 82 s (60 atoms, 16 k-points, 5 steps) on 16 vCPUs (AMD EPYC), summing to 2.6 min.", "r²SCAN single point, 6 runs: from 25 s (20 atoms, 196 k-points, cell with vacuum) to 62 s (60 atoms, 36 k-points, cell with vacuum) on 16 vCPUs (AMD EPYC), summing to 4.4 min.", "Together these used 2.9 vCPU-hours.", "These runs were for 3 cuts of its faces together."]}}